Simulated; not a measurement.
{"formula": "HgZnSe2", "space_group": "Pna2_1", "property": "relaxed structure and formation energy", "method": {"name": "r²SCAN+rVV10", "program": "dft", "known_error": "On compounds with a large volume per atom in our tests, it missed measured formation enthalpies by 0.06 eV per atom and volumes by 1.7% on average. Its competing phases and elements may have used any of our builds. Put on one zero, their energies agreed within 0.13 meV per atom in nine of ten, but about one magnetic run in fifty ended in another state."}, "notes": ["A learned potential took the relaxation's first steps, and DFT finished it. No distortion of lower symmetry was looked for, except any that an order of spins or orbitals brings, so the crystal may be unstable against one.", "The values with spin–orbit coupling rest on a further run, with no atom moved. All the others leave it out.", "The hull is built from a list of measured and predicted phases of these elements, in the same method. Most of those were relaxed by a learned potential and then loosely by DFT, which in a few left the potential's cell as it was.", "A label such as Se1 counts that element's sites, in the structure's order.", "The formation energy is relative to solid Hg, hcp Zn and trigonal Se.", "Without spin–orbit coupling, a narrow gap in r²SCAN+rVV10 of a compound of Sb, Te, Hg or Tl can be too wide as well as too narrow."], "caution": "Some of these results are doubtful; see the notes after them.", "values": {"formation_energy_eV_per_atom": -0.521, "energy_above_hull_meV_per_atom": 20, "cohesive_energy_eV_per_atom": 2.48, "band_gap_eV": 0.52, "gap_is_direct": true, "least_direct_gap_eV": 0.52, "density_g_per_cm3": 6.92, "volume_Å3_per_atom": 25.44, "magnetic_order": "none", "formation_energy_with_spin_orbit_eV_per_atom": -0.527, "band_gap_with_spin_orbit_eV": 0.42, "least_direct_gap_with_spin_orbit_eV": 0.42, "dimensions_of_bonding": 3, "is_polar": true, "nearest_neighbours_Å": {"Zn–Se": 2.44, "Hg–Se": 2.66}, "neighbours": {"Hg": "4 Se at 2.66 Å [HgSe₄ tetrahedron]", "Zn": "4 Se (3 at 2.44 and 1 at 2.45 Å) [ZnSe₄ tetrahedron]", "Se1": "2 Zn at 2.44 and 2.45 Å and 2 Hg at 2.66 Å", "Se2": "2 Zn at 2.44 Å and 2 Hg at 2.66 Å"}, "lowest_mixture_of_other_formulas": [{"formula": "HgSe", "space_group": "P3_221", "share_of_atoms": 0.5, "formation_energy_eV_per_atom": -0.254, "structure_is_from": "the Materials Project"}, {"formula": "ZnSe", "space_group": "F-43m", "share_of_atoms": 0.5, "formation_energy_eV_per_atom": -0.828, "structure_is_from": "the Materials Project"}], "energy_above_that_mixture_meV_per_atom": 20}, "structure": {"cell": {"a": 7.162, "b": 8.323, "c": 6.83}, "sites": [["Hg", "4a", 0.0875, 0.1241, 0], ["Zn", "4a", 0.0788, 0.6255, 0.0027], ["Se", "4a", 0.0678, 0.6113, 0.6452], ["Se", "4a", 0.0963, 0.1387, 0.6113]], "relaxed_in": "r²SCAN+rVV10", "before_relaxation": {"source": "a calculated one from the Alexandria database", "space_group": "Pna2_1", "cell": {"a": 7.306, "b": 8.476, "c": 6.946}, "sites": [["Hg", "4a", 0.0882, 0.1243, 0], ["Zn", "4a", 0.0779, 0.6257, 0.0032], ["Se", "4a", 0.0683, 0.6116, 0.6444], ["Se", "4a", 0.0969, 0.1383, 0.6106]]}}, "notes_on_the_results": {"notes": ["With a gap as narrow as this crystal's, r²SCAN+rVV10 can put the wrong valley lowest, as it does in Ge.", "Through its 4 Se, Hg shares corners with 4 Hg (Hg–Se–Hg 102 to 104°) and 8 Zn. Through its 4 Se, Zn shares corners with 8 Hg and 4 Zn (Zn–Se–Zn 116 to 117°).", "The HgSe in the mixture lies 24 meV per atom below its usual form, which is in space group F-43m (COD 9000047).", "Another structure of this formula, one from Alexandria in space group I-42d, lies 3 meV per atom below the crystal, which counts as a tie, and has nearly the same volume.", "No moments survive from a start with parallel spins.", "The band gap is direct, at Γ."]}, "run_times": {"relaxation_and_ground_state": ["The learned potential PET-MAD, first guess at the structure, which DFT may not use (16 atoms): 12 s on 4 vCPUs (AMD EPYC).", "r²SCAN+rVV10 single point, 2 runs (16 atoms): 18 s (36 k-points) and 33 s (24 k-points, spin-polarised) on 4 vCPUs (AMD EPYC).", "r²SCAN+rVV10 single point, 2 runs (16 atoms): 13 s (96 k-points) and 18 s (128 k-points) on 16 vCPUs (AMD EPYC).", "r²SCAN+rVV10 relaxation (16 atoms, 48 k-points, 5 steps): 17 s on 16 vCPUs (AMD EPYC).", "r²SCAN+rVV10 single point with band energies (16 atoms, 72 k-points, bands at 93 k-points): 32 s on 16 vCPUs (AMD EPYC).", "r²SCAN+rVV10 single point with band energies (16 atoms, 72 k-points, bands at 4 k-points): 33 s on 4 vCPUs (AMD EPYC).", "r²SCAN+rVV10+SOC single point with band energies (16 atoms, 36 k-points, bands at 11 k-points): 30 s on 16 vCPUs (AMD EPYC).", "Together these used 36 vCPU-minutes."]}}